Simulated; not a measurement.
{"title": "The resistivity that dilute O adds to Ru2Al3", "method": "Plane-wave PAW DFT in our DFT code, at 570 eV with a Fermi–Dirac smearing of 0.1 eV. In a small cell of 80 sites, r²SCAN relaxed each defect from one or more shaken starts with no symmetry, and the lowest end was searched for lower electronic and magnetic states in each functional but LAK, which is run without spin, and only where r²SCAN finds no moment. A moment that gains under 0.01 eV is dropped. That form, and up to two within 0.2 eV of it, were then relaxed with their symmetry held in a large cell of 245 sites at the crystal's own lattice, which chose between them. The resistivity is that of a lone defect in the infinite metal, to all orders in the large cell's self-consistent potential (on 3×3×3 k-points), and is averaged over its equivalent sites and orientations. One at.% is one defect for each 100 of the crystal's atoms. At the Al site 2a, a separate search in that small cell began with the guest in holes beside the empty site, or in the place of an unlike neighbour that had moved onto it. A few of its lowest new ends were further starts, and were ranked in the large cell too. One is taken if it's lower by about 0.02 eV or more. At the Al site 2a, a lower form of another sort, with the guest well off that site or a host atom off its own, is given separately, as a pair. Its gain is from the final runs, while the energies of the next lowest ends are the relaxations', so the two can differ. PBEsol, RPBE and LAK take the same structure, scaled to their own volume of the crystal. It's the cold, dilute limit, with no phonons, clusters or Kondo effect, and with no spin–orbit coupling unless that is named.", "our tests": "In our r²SCAN tests on about ten symmetric defects in six good metals, a denser mesh or a smearing of 0.04 eV changed the resistivity by at most 2%, and a cell of half the size by at most 4% (or 5% for one very weak scatterer). On 28 impurities' places, about twice as many fresh starts of the same kinds found nothing lower by more than about 0.01 eV, but other kinds of start often did. The functionals' spread is no bound on the error. For about 270 defects that have a moment in a nonmagnetic host, a smearing of 0.03 eV in the final runs changed the values by a median 1.5%, but about one value in eight by over 10%. Every guest between the sites also had a separate search, which began with it in a host atom's place. That found a lower form for about one in twelve, all in compounds, and their records give that form or tell of it. About half of all the guests between the sites also had a wider search in VASP, which led to a form lower than ours for about 4% of them, so some of the rest probably have one too. Where H, B, C, N, O, F, P, S, Cl or Ar stands for a host atom, it was also searched from farther off that site. That found a lower form or pair at about one site in five, as their records say. Other guests had that search only in a few roomy hosts. About 600 of the searched sites also had a wider search in VASP, which led to a still lower form or pair at about 4% of them, so some of the rest probably have one too.", "lab check": "This method passed its lab check on elemental metals. The main method differed from the measured residual resistivities of 67 solutes and vacancies, in 12 elemental metals, by 30% on average, where our limit for passing is 35%. The 6 vacancies were off by a factor of 1.6 on average (5 too high), and the 12 solutes in cobalt by a factor of 1.6 on average (11 too low). The worst was a magnetic solute, too low by a factor of 4.9 in r²SCAN, but within a quarter in three other functionals. The main method differed from 6 less certain values, among them Ru's only two, by a factor of 2.3 on average. We found no measurement for Rh, Ir or a compound.", "host": {"formula": "Ru2Al3", "structure": "Os2Al3 type", "space group": "I4/mmm (139)", "a, b and c in r²SCAN, Å": [3.077, 3.077, 14.289]}, "defects": [{"defect": "O between the sites", "the added resistivity in the dilute limit, in µΩ·cm per at.%, as a mean over directions": {"r²SCAN": 24.0, "PBEsol": 23.9, "RPBE": 24.3, "LAK": 24.5}, "the methods' range, as % of their mean": 2, "that resistivity along each axis, in r²SCAN": {"a": 12.3, "c": 47.6}, "that resistivity from the small cell, in r²SCAN": {"relaxed": 23.7}, "the relaxed defect, in r²SCAN": {"nearest atoms' distances from it, Å (and those of their sites in the perfect crystal)": ["1 Al at 1.73 (1.41)", "2 Al at 1.86 (1.86)", "1 Ru at 2.02 (1.65)"], "largest move of a host atom, Å": 0.37, "swelling of the crystal at a fixed number of sites, Å³, from the stress": 10.2, "Bader charge, e": -1.74, "host atoms' median Bader charges, e": {"Ru": -2.96}}, "search": {"starts": 7, "of which ended in this form": 3, "next lowest ends, in r²SCAN": [{"eV higher, in the large cell": 0.1, "nearest atoms": {"Al": 2, "Ru": 4}, "shortest distance, Å": 1.84}]}}, {"defect": "O bound to a vacancy on the Al site 2a", "the added resistivity in the dilute limit, in µΩ·cm per at.%, as a mean over directions": {"r²SCAN": 53.5, "PBEsol": 52.3, "RPBE": 53.7, "LAK": 55.3}, "the methods' range, as % of their mean": 6, "that resistivity along each axis, in r²SCAN": {"a": 31.9, "c": 96.8}, "that resistivity from the small cell, in r²SCAN": {"relaxed": 53.7, "with the host's atoms left on their sites": 57.9}, "the relaxed defect, in r²SCAN": {"nearest atoms' distances from it, Å (and those of their sites in the perfect crystal)": ["1 Al at 1.81 (1.51)", "4 Ru at 2.14 (2.16)"], "largest move of a host atom, Å": 0.3, "distance from the site's middle, Å": 1.57, "swelling of the crystal at a fixed number of sites, Å³, from the stress": 1.6, "Bader charge, e": -1.27, "host atoms' median Bader charges, e": {"Ru": -2.96}}, "search": {"starts": 6, "of which ended in this form": 2, "next lowest ends, in r²SCAN": [{"eV higher, in the small cell": 1.17, "nearest atoms": {"Al": 1, "Ru": 4}, "shortest distance, Å": 1.9}, {"eV higher, in the small cell": 2.42, "nearest atoms": {"Al": 1, "Ru": 4}, "shortest distance, Å": 1.79}]}, "doubts": ["Some of these results are doubtful; see the notes after them."], "notes_on_the_results": {"doubts": ["In r²SCAN it's only metastable, since the same atoms are 1.40 eV lower as a pair: O at a vacancy of Ru, near Ru on the Al site 2a."]}}, {"defect": "O bound to a vacancy on the Al site 4e", "the added resistivity in the dilute limit, in µΩ·cm per at.%, as a mean over directions": {"r²SCAN": 53.7, "PBEsol": 52.2, "RPBE": 53.2, "LAK": 55.3}, "the methods' range, as % of their mean": 6, "that resistivity along each axis, in r²SCAN": {"a": 18.5, "c": 124.0}, "that resistivity from the small cell, in r²SCAN": {"relaxed": 54.9, "with the host's atoms left on their sites": 51.4}, "the relaxed defect, in r²SCAN": {"nearest atoms' distances from it, Å (and those of their sites in the perfect crystal)": ["1 Al at 1.85 (1.67)", "2 Al at 1.96 (2.04)", "2 Ru at 2.17 (2.17)"], "largest move of a host atom, Å": 0.23, "distance from the site's middle, Å": 1.46, "swelling of the crystal at a fixed number of sites, Å³, from the stress": -1.6, "Bader charge, e": -1.62, "host atoms' median Bader charges, e": {"Ru": -2.96}}, "search": {"starts": 9, "of which ended in this form": 2, "next lowest ends, in r²SCAN": [{"eV higher, in the small cell": 0.55, "nearest atoms": {"Al": 1, "Ru": 4}, "shortest distance, Å": 1.82}, {"eV higher, in the small cell": 0.56, "nearest atoms": {"Al": 4, "Ru": 1}, "shortest distance, Å": 2.04}, {"eV higher, in the small cell": 2.05, "nearest atoms": {"Al": 2, "Ru": 2}, "shortest distance, Å": 1.72}]}}, {"defect": "O bound to a vacancy on the Ru site", "the added resistivity in the dilute limit, in µΩ·cm per at.%, as a mean over directions": {"r²SCAN": 42.3, "PBEsol": 39.4, "RPBE": 40.4, "LAK": 45.3}, "the methods' range, as % of their mean": 14, "that resistivity along each axis, in r²SCAN": {"a": 33.0, "c": 61.0}, "that resistivity from the small cell, in r²SCAN": {"relaxed": 42.6, "with the host's atoms left on their sites": 38.9}, "the relaxed defect, in r²SCAN": {"nearest atoms' distances from it, Å (and those of their sites in the perfect crystal)": ["1 Al at 1.80 (1.53)", "4 Al at 2.03 (2.18)"], "largest move of a host atom, Å": 0.27, "distance from the site's middle, Å": 1.33, "swelling of the crystal at a fixed number of sites, Å³, from the stress": 1.0, "Bader charge, e": -1.93, "host atoms' median Bader charges, e": {"Ru": -2.96}}, "search": {"starts": 6, "of which ended in this form": 4, "next lowest ends, in r²SCAN": [{"eV higher, in the small cell": 1.63, "nearest atoms": {"Al": 2, "Ru": 2}, "shortest distance, Å": 1.81}, {"eV higher, in the small cell": 2.59, "nearest atoms": {"Al": 3, "Ru": 1}, "shortest distance, Å": 1.89}]}}], "lower pairs": [{"defect": "O at a vacancy of Ru, near Ru on the Al site 2a", "the added resistivity in the dilute limit, in µΩ·cm per at.%, as a mean over directions": {"r²SCAN": 85.4, "PBEsol": 90.5, "RPBE": 89.8}, "its energy less that of O bound to a vacancy on the Al site 2a, which has the same atoms, eV": {"r²SCAN": -1.4, "PBEsol": -1.44, "RPBE": -1.37}, "that resistivity along each axis, in r²SCAN": {"a": 60.0, "c": 136.0}, "that resistivity from the small cell, in r²SCAN": {"relaxed": 84.3}, "the cell's moment, μB": {"r²SCAN": 1.86, "PBEsol": 1.18, "RPBE": 1.49}, "the relaxed defect, in r²SCAN": {"nearest atoms' distances from it, Å (and those of their sites in the perfect crystal)": ["1 Al at 1.79 (1.52)", "1 Al at 2.01 (2.19)", "1 Al at 2.02 (2.17)", "2 Al at 2.04 (2.18)"], "largest move of a host atom, Å": 2.59, "distance from the site's middle, Å": 3.6, "its distance from the nearest site, which is Ru's, Å": 1.35, "host atoms that moved over 1 Å": ["Ru by 2.59 Å, to 0.06 Å from the nearest site, which is Al's"], "swelling of the crystal at a fixed number of sites, Å³, from the stress": 2.1, "Bader charge, e": -1.93, "host atoms' median Bader charges, e": {"Ru": -2.96}}, "search": {"starts": 7, "of which ended in this form": 1, "next lowest ends, in r²SCAN": [{"eV higher, in the large cell": 1.41, "nearest atoms": {"Al": 1, "Ru": 4}, "shortest distance, Å": 1.81}]}, "doubts": ["Some of these results are doubtful; see the notes after them."], "notes_on_the_results": {"doubts": ["In r²SCAN the pair is hardly bound, if at all, as its energy is +0.01 eV against two separate defects, O bound to a vacancy on the Ru site and Ru on the Al site 2a."]}}], "where it sits": {"about": "Each place's energy over the lowest one's, in eV, with any host atom that it replaces returned to the crystal. Vibrations are left out, and this doesn't say how much dissolves. Those of the lower pairs that have a displaced host atom are left out of all this, and can be the lowest near a bound. The energies depend on the host's chemical potentials, and are given at the two outer bounds, where one of its own point defects costs nothing. A compound that forms a second phase first can stop an eV or more short of either. A functional is left out if those defects lack it, or if in it they would form by themselves. A place that is lowest at both bounds is lowest at any composition, and otherwise these don't settle it.", "at the bound that is rich in Ru": {"between the sites": {"r²SCAN": 0.0, "PBEsol": 0.0, "RPBE": 0.0}, "bound to a vacancy on the Al site 2a": {"r²SCAN": 1.95, "PBEsol": 2.02, "RPBE": 1.84}, "bound to a vacancy on the Al site 4e": {"r²SCAN": 0.53, "PBEsol": 0.48, "RPBE": 0.41}, "bound to a vacancy on the Ru site": {"r²SCAN": 0.54, "PBEsol": 0.64, "RPBE": 0.52}}, "at the bound that is rich in Al": {"between the sites": {"r²SCAN": 1.59, "PBEsol": 1.54, "RPBE": 1.56}, "bound to a vacancy on the Al site 2a": {"r²SCAN": 4.96, "PBEsol": 5.01, "RPBE": 4.79}, "bound to a vacancy on the Al site 4e": {"r²SCAN": 3.54, "PBEsol": 3.47, "RPBE": 3.36}, "bound to a vacancy on the Ru site": {"r²SCAN": 0.0, "PBEsol": 0.0, "RPBE": 0.0}}, "halfway between those": {"between the sites": {"r²SCAN": 0.52, "PBEsol": 0.45, "RPBE": 0.52}, "bound to a vacancy on the Al site 2a": {"r²SCAN": 3.19, "PBEsol": 3.2, "RPBE": 3.06}, "bound to a vacancy on the Al site 4e": {"r²SCAN": 1.76, "PBEsol": 1.65, "RPBE": 1.63}, "bound to a vacancy on the Ru site": {"r²SCAN": 0.0, "PBEsol": 0.0, "RPBE": 0.0}}}, "series": ["The resistivity of O between the sites in conductors for wiring", "The resistivity of foreign atoms between the sites of Ru2Al3", "The resistivity of O in place of an atom in conductors for wiring", "The resistivity of foreign atoms on the Al site 2a of Ru2Al3", "The resistivity of foreign atoms on the Al site 4e of Ru2Al3", "The resistivity of foreign atoms on the Ru site of Ru2Al3", "The resistivity of O paired with a vacancy or a displaced atom in conductors for wiring"], "structures, in r²SCAN": {"crystal": {"primitive vectors, Å": [[0.0, -3.0769, 0.0], [-3.0769, 0.0, 0.0], [1.5385, -1.5385, -7.1445]], "atoms, Å": ["Al 0 0 0", "Al 0 -3.0769 -2.7707", "Al -1.5385 -1.5385 -4.3738", "Ru 0 -3.0769 -5.6326", "Ru -1.5385 -1.5385 -1.5119"], "supercell, in primitive vectors": [[-1, 1, 2], [4, 3, -1], [-3, 3, -1]]}, "O between the sites": {"place in the crystal, Å": [1.005, -1.538, -3.074], "nearest atoms, from there": ["O 0 0 0", "Al 0.538 0 -1.645", "Al -1.026 -1.515 0.343", "Al -1.026 1.515 0.343", "Ru 0.647 0 1.917", "Al 2.099 -1.565 0.341", "Al 2.099 1.565 0.341", "Al -2.568 0 -1.376", "Ru -2.569 0 1.656", "Ru -1.045 -1.562 -2.661", "Ru -1.045 1.562 -2.661", "Al 0.519 -3.048 -1.312", "Al 0.519 3.048 -1.312", "Ru 0.536 -3.051 1.567", "Ru 0.536 3.051 1.567", "Al -1.035 -1.581 3.124", "Al -1.035 1.581 3.124", "Ru 2.088 -1.559 -2.594", "Ru 2.088 1.559 -2.594", "Al 3.586 0 -1.299", "Ru 3.608 0 1.555", "Al 2.135 -1.611 3.136", "Al 2.135 1.611 3.136", "Al -2.544 -3.066 -1.312", "Al -2.544 3.066 -1.312", "Al 0.534 0 -4.192"]}, "O bound to a vacancy on the Al site 2a": {"place in the crystal, Å": [0.0, 0.0, 0.0], "nearest atoms, from there": ["O 0 1.569 0", "Ru 1.529 1.524 1.501", "Ru 1.529 1.524 -1.501", "Ru -1.529 1.524 1.501", "Ru -1.529 1.524 -1.501", "Ru -1.545 -1.567 1.495", "Ru -1.545 -1.567 -1.495", "Ru 1.545 -1.567 -1.495", "Ru 1.545 -1.567 1.495", "Al 0 -0.072 -2.731", "Al 0 -0.072 2.731", "Al -3.083 -0.036 0", "Al 3.083 -0.036 0", "Al 0 -3.087 0", "Al 0 3.38 0", "Al -3.057 -0.02 -2.762", "Al -3.057 -0.02 2.762", "Al 3.057 -0.02 2.762", "Al 3.057 -0.02 -2.762", "Al 0 -3.091 2.762", "Al 0 -3.091 -2.762", "Al 0 3.125 -2.804", "Al 0 3.125 2.804", "Al 3.094 -3.105 0", "Al -3.094 -3.105 0", "Al -3.092 3.114 0", "Al 3.092 3.114 0"]}, "O bound to a vacancy on the Al site 4e": {"place in the crystal, Å": [0.0, -3.077, -2.771], "nearest atoms, from there": ["O 0 1.434 -0.271", "Ru -1.496 1.496 1.299", "Ru 1.496 1.496 1.299", "Ru 1.513 -1.535 1.261", "Ru -1.513 -1.535 1.261", "Al 1.447 -1.479 -1.553", "Al -1.447 -1.479 -1.553", "Al -1.411 1.456 -1.628", "Al 1.411 1.456 -1.628", "Al 0 -0.059 2.78", "Al -3.066 -0.017 0.018", "Al 3.066 -0.017 0.018", "Al 0 -3.086 0.021", "Ru 0 -0.019 -3.087", "Al 0 3.259 0.001", "Al 3.065 -0.015 2.773", "Al -3.065 -0.015 2.773", "Ru -3.034 -0.003 -2.829", "Ru 3.034 -0.003 -2.829", "Al 0 -3.096 2.779", "Al 0 3.114 2.801", "Ru 0 -3.065 -2.857", "Ru 0 3.099 -2.92", "Al -3.046 3.055 0", "Al 3.046 3.055 0", "Al 3.054 -3.061 -0.004", "Al -3.054 -3.061 -0.004"]}, "O bound to a vacancy on the Ru site": {"place in the crystal, Å": [0.0, -3.077, -5.633], "nearest atoms, from there": ["O 0 0 1.333", "Al 1.434 -1.434 1.166", "Al -1.434 -1.434 1.166", "Al -1.434 1.434 1.166", "Al 1.434 1.434 1.166", "Al 1.574 1.574 -1.545", "Al 1.574 -1.574 -1.545", "Al -1.574 -1.574 -1.545", "Al -1.574 1.574 -1.545", "Ru 0 0 -3.017", "Ru 0 -3.095 -0.037", "Ru -3.095 0 -0.037", "Ru 3.095 0 -0.037", "Ru 0 3.095 -0.037", "Al 0 0 3.131", "Al 0 -3.039 2.854", "Al -3.039 0 2.854", "Al 3.039 0 2.854", "Al 0 3.039 2.854", "Ru 0 -3.072 -3.018", "Ru -3.072 0 -3.018", "Ru 3.072 0 -3.018", "Ru 0 3.072 -3.018", "Ru 3.06 -3.06 0.008", "Ru -3.06 3.06 0.008", "Ru -3.06 -3.06 0.008", "Ru 3.06 3.06 0.008"]}, "O at a vacancy of Ru, near Ru on the Al site 2a": {"place of the site that lost its atom, Å": [0.0, 0.0, 0.0], "nearest atoms, from there": ["Ru 0.042 -0.042 0.019", "Ru -1.515 1.515 -1.493", "Ru -1.563 -1.525 1.482", "Ru 1.525 1.563 1.482", "Ru -1.524 1.524 1.529", "Ru 1.539 -1.539 -1.525", "Ru -1.546 -1.546 -1.527", "Ru 1.546 1.546 -1.527", "Al 0.127 -0.127 2.663", "Al -0.005 0.005 -2.792", "Al -0.01 -3.062 -0.019", "Al 3.062 0.01 -0.019", "Al -3.093 0.013 -0.004", "Al -0.013 3.093 -0.004", "O 1.545 -1.545 2.859", "Al 0.103 -2.981 2.684", "Al 2.981 -0.103 2.684", "Al -3.088 0.004 -2.779", "Al -0.004 3.088 -2.779", "Al -3.089 -0.002 2.782", "Al 0.002 3.089 2.782", "Al -0.014 -3.098 -2.79", "Al 3.098 0.014 -2.79", "Al -3.068 3.068 0.007", "Al -3.087 -3.087 -0.005", "Al 3.087 3.087 -0.005", "Al 3.1 -3.1 -0.027", "Al 2.967 -2.967 2.672", "Ru 1.537 -4.636 1.478", "Ru 4.636 -1.537 1.478", "Al 1.543 -1.543 4.651", "Al 1.541 -4.58 4.365", "Al 4.58 -1.541 4.365"]}}, "run_times": ["r²SCAN relaxation of the perfect crystal in our DFT code (5 atoms): 13 s on 8 vCPUs (AMD EPYC).", "r²SCAN relaxations from several starts, without symmetry, in our DFT code, 5 runs (80 to 81 atoms): 539 to 3,193 s each on 16 vCPUs (AMD EPYC, Intel Xeon).", "r²SCAN relaxation in our DFT code, 5 runs (245 to 246 atoms): 366 to 1,247 s each on 16 vCPUs (AMD EPYC, AMD EPYC 9755, Intel Xeon).", "r²SCAN search for lower electronic states in our DFT code, 5 runs (80 to 81 atoms): 381 to 1,246 s each on 16 vCPUs (AMD EPYC, Intel Xeon, Intel Xeon 6975P-C).", "PBEsol stresses of the perfect crystal, for its volume, in our DFT code (5 atoms): 23 s on 8 vCPUs (AMD EPYC).", "PBEsol search for lower electronic states in our DFT code, in which at least one calculation stopped for want of memory: 417 s on 16 vCPUs (Intel Xeon).", "PBEsol search for lower electronic states in our DFT code (81 atoms): 31 s on one H100.", "RPBE stresses of the perfect crystal, for its volume, in our DFT code (5 atoms): 24 s on 8 vCPUs (AMD EPYC).", "RPBE search for lower electronic states in our DFT code, 5 runs (80 to 81 atoms): 269 to 801 s each on 16 vCPUs (AMD EPYC, AMD EPYC 9R45, Intel Xeon).", "r²SCAN residual resistivity in our DFT code, in which at least one calculation stopped for want of memory, 3 runs: 117 to 835 s each on 16 vCPUs (AMD EPYC, Intel Xeon).", "r²SCAN residual resistivity in our DFT code, 3 runs (245 to 246 atoms): 35 to 59 s each on one H100.", "PBEsol residual resistivity in our DFT code, 4 runs (245 to 246 atoms): 275 to 889 s each on 16 vCPUs (AMD EPYC, AMD EPYC 9755, Intel Xeon).", "RPBE residual resistivity in our DFT code, 4 runs (245 to 246 atoms): 322 to 1,140 s each on 16 vCPUs (AMD EPYC, Intel Xeon, Intel Xeon 6975P-C).", "LAK stresses of the perfect crystal, for its volume, in our DFT code (5 atoms): 39 s on 8 vCPUs (AMD EPYC).", "LAK residual resistivity in our DFT code, in which at least one calculation stopped for want of memory, 2 runs: 705 to 911 s each on 16 vCPUs (AMD EPYC 9755, Intel Xeon).", "LAK residual resistivity in our DFT code, 2 runs (245 to 246 atoms): 30 to 33 s each on one H100.", "r²SCAN residual resistivity in our DFT code, 10 runs (80 to 245 atoms): 99 to 571 s each on 16 vCPUs (AMD EPYC, Intel Xeon, Intel Xeon 6975P-C).", "r²SCAN single point on the perfect supercell in our DFT code, 2 runs (80 to 245 atoms): 13 to 44 s each on 16 vCPUs (AMD EPYC).", "PBEsol single point on the perfect supercell in our DFT code (245 atoms): 29 s on 16 vCPUs (AMD EPYC).", "RPBE single point on the perfect supercell in our DFT code (245 atoms): 34 s on 16 vCPUs (AMD EPYC).", "r²SCAN stresses of the perfect crystal, for its volume, in our DFT code (5 atoms): 41 s on 8 vCPUs (AMD EPYC).", "PBEsol search for lower electronic states in our DFT code, 4 runs (80 atoms): 247 to 511 s each on 16 vCPUs (AMD EPYC, Intel Xeon, Intel Xeon 6975P-C).", "LAK residual resistivity in our DFT code, 2 runs (245 atoms): 697 to 1,071 s each on 16 vCPUs (AMD EPYC 9755, Intel Xeon 6975P-C).", "r²SCAN relaxation in our DFT code, in which at least one calculation stopped for want of memory: 203 s on 16 vCPUs (AMD EPYC).", "r²SCAN relaxation in our DFT code (245 atoms): 53 s on one H100.", "PBEsol residual resistivity in our DFT code, in which at least one calculation stopped for want of memory: 111 s on 16 vCPUs (AMD EPYC).", "PBEsol residual resistivity in our DFT code (245 atoms): 48 s on one H100.", "RPBE residual resistivity in our DFT code, in which at least one calculation stopped for want of memory: 109 s on 16 vCPUs (AMD EPYC).", "RPBE residual resistivity in our DFT code (245 atoms): 51 s on one H100."]}